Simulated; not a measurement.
{"formula": "Y6Ge2Te3S", "space_group": "C2/m", "property": "plasma frequency and Fermi velocity", "method": {"name": "r²SCAN+rVV10", "program": "The DFT code and BoltzTraP2 26.3.1", "known_error": "In our tests on 28 metals, its plasma frequencies missed the measured ones by 13% in the median and were mostly too high, most of all in the magnets Fe and FeSn, at 1.7 and 2.6 times the measured."}, "notes": ["BoltzTraP2 interpolated the bands from 1453 irreducible k-points. The sums over the Fermi surface are at 300 K, without spin–orbit coupling. The plasma frequency is Drude's, unscreened. All electrons are taken to have one mean free path λ, which isn't calculated. Correlations that make electrons heavier are left out."], "structure": {"cell": {"a": 18.503, "b": 4.177, "c": 8.514, "beta": 105.04}, "sites": [["Y", "4i", 0.1603, 0, 0.6007], ["Y", "4i", 0.173, 0, 0.0647], ["Y", "4i", 0.4917, 0, 0.269], ["Ge", "4i", 0.3344, 0, 0.1704], ["Te", "2a", 0, 0, 0], ["Te", "4i", 0.3349, 0, 0.6665], ["S", "2c", 0, 0, 0.5]], "relaxed_in": "r²SCAN+rVV10", "starting_structure": "a calculated one from the Alexandria database"}, "values": {"plasma_frequency_eV": 3.48, "rms_fermi_velocity_1e5_m_per_s": 6.29, "resistivity_times_mean_free_path_1e-16_ohm_m2": 26.4, "lowest_plasma_frequency_eV": 2.72, "highest_plasma_frequency_eV": 3.88, "resistivity_times_mean_free_path_along_best_axis_1e-16_ohm_m2": 20.9, "resistivity_times_mean_free_path_along_worst_axis_1e-16_ohm_m2": 41.4}, "ground_state": {"method": "r²SCAN+rVV10", "program": "dft", "energy_above_hull_meV_per_atom": 15, "magnetic_order": "none"}, "notes_on_the_results": {"notes": ["The plasma frequency is 3.88 eV along b, 3.73 at 19° from [101] and 2.72 at 23° from [10−1], with a root mean square of 3.48. On their own k-mesh, these sums have 0.31 states per eV and atom at the Fermi level.", "The resistivity times λ is 20.9 × 10⁻¹⁶ Ω m² along b, 24.1 at 20° from [101] and 41.4 at 22° from [10−1], with a harmonic mean of 26.4."]}, "run_times": {"this_property": ["r²SCAN+rVV10 single point with band energies, 7 runs (12 atoms, 160 k-points): from 18 s (bands at 80 k-points) to 63 s (bands at 1,453 k-points) on 16 vCPUs (AMD EPYC), summing to 3.7 min.", "BoltzTraP2, band interpolation and Boltzmann transport, 4 runs (12 atoms, 3 bands): from 4 s (80 irreducible k-points) to 11 s (1,453 irreducible k-points) on 4 vCPUs (AMD EPYC), summing to 25 s.", "Together these used 61 vCPU-minutes."]}}